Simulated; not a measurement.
{"material": "amorphous SiO₂/largely crystalline HfO₂ with an oxide layer of 75% La and 25% Ba", "family": "dipole layers between amorphous silica and largely crystalline hafnia", "design": {"dopant": "La", "codopant": "Ba", "share": 25}, "added_cations_1e14_per_cm2": {"Ba": 1.81, "La": 5.44}, "method": "Learned potentials made this structure. NEP89 quenched the two films, and PET-MAD relaxed them, and then, with every mass set to 25 u, melted the middle of the stack at 5000 K, held it at 3200 K for 4.5 ps, cooled it to 1400 K in 9 ps and then to 100 K, and relaxed it. r²SCAN at 500 eV (PAW, Γ point, dipole correction) then relaxed it for up to 12 steps, towards 0.12 eV/Å. Atoms tagged 0 stayed where the potentials put them, and those tagged 2 moved as one body. The undoped stacks' and crystalline oxides' values were calculated beforehand in the DFT code, with the same PAW files. A threshold shift is the vacuum step of a blank, which is the same stack with a layer of HfO₂, less this stack's.", "check_against_measurements": "This method missed its check: for six elements, differences between mean shifts were 0.32 V off, where 0.25 was allowed and predicting no change gives 0.44. That supports a large change's direction, and not its size. The other quantities are unchecked. No measured shift was compared for Ba.", "limits": "There is no silicon channel, gate metal or fixed charge, and the layer was put at the interface by hand. The potentials have no explicit long-range electrostatics. PET-MAD's energies favour large dipoles more than r²SCAN's do, so it probably exaggerates differences between layers. The slab's free faces can set its gap. The melt's height is fixed by an assumed volume for each oxide, which the added thickness mostly repeats.", "note": "This is one small glass. Its step scatters from glass to glass by 0.6 to 1.2 V, depending on the layer, so only the mean of many is a prediction. A state's shares are as the DFT code divides it among the atoms, and another division would give other shares.", "zero_of_the_shifts": "The blank only adds HfO₂ to HfO₂, which should shift nothing, yet its vacuum step lies 0.26 ± 0.05 V from that of the stack with no layer, for an unknown cause. So the zero of these shifts is unsure by about that much, and those from the blank were mostly more negative than the measured ones.", "threshold_shift_of_all_cells_V": {"mean": -0.888, "standard_error": 0.074, "cells": 128, "mean_from_the_stack_with_no_layer": -0.624}, "r2SCAN": {"vacuum_step_hafnia_less_silica_eV": 0.581, "slab_gap_eV": 1.809, "highest_filled_state_shares": {"O": 0.94, "Si": 0.0, "Hf": 0.04, "La": 0.01, "Ba": 0.0}, "lowest_empty_state_shares": {"O": 0.46, "Si": 0.54, "Hf": 0.0, "La": 0.0, "Ba": 0.0}, "threshold_shift_V": -1.752, "largest_force_left_eV_per_angstrom": 0.069, "dopants": {"Ba": {"effective_coordination_number": 4.98, "oxygen_bond_angstrom": 2.71, "share_of_its_oxygens_on_Si": 0.73, "share_of_its_oxygens_on_Hf": 0.36}, "La": {"effective_coordination_number": 4.99, "oxygen_bond_angstrom": 2.395, "share_of_its_oxygens_on_Si": 0.32, "share_of_its_oxygens_on_Hf": 0.68}}, "Si_O_Si_bridges": 42, "oxygens_on_one_Si": 11, "O_O_bonds": 0}, "structure_from_the_learned_potentials": {"cell_angstrom": [10.5, 10.5, 29.0], "elements": "O O O O O Si Si O O O O O O O Si O O Si O O O Si Si Si Si O O Si O O O Si O Si O O O O O O O Si O O O Si O Si O O Si Si O O Si O Si O O Si Si O O O Si O Si O O Si O Si Hf Hf Hf Hf Hf O O O O Hf O O Hf O Hf Hf Hf O O O O Hf O Hf O O O O O O O O O O O O O O O Hf Hf O Hf O Hf O O O Hf O Hf O O O O Hf O Hf O Hf Hf Hf O O O O O O O O O Hf La O Ba O O Ba La La O O O La O La O O O O La", "tags": "1110111100111110000111101000101100000110110110000100000100101100011000012121212121222121221112221112222122112112122122121111221111112122122122111111111111111111111", "positions_angstrom": [[1.696, 2.021, 11.188], [2.399, 7.656, 10.24], [1.988, 4.984, 9.873], [6.349, 4.383, 5.495], [7.087, 9.137, 8.774], [1.729, 6.289, 10.876], [2.98, 1.183, 10.832], [5.665, 7.427, 11.942], [3.03, 7.819, 5.847], [0.044, 4.913, 8.226], [6.418, 2.881, 9.6], [9.242, 8.467, 12.661], [10.297, 5.258, 15.79], [8.072, 6.539, 11.299], [4.713, 1.377, 13.392], [4.617, 9.996, 6.016], [5.6, 1.878, 5.501], [1.66, 4.864, 8.282], [2.139, 3.711, 7.25], [2.251, 5.932, 12.321], [7.042, 9.794, 11.39], [9.862, 6.566, 14.97], [2.525, 8.907, 9.22], [7.954, 4.515, 5.759], [6.469, 6.433, 10.95], [3.749, 8.804, 8.196], [10.024, 2.492, 7.181], [2.183, 3.877, 5.629], [6.024, 4.892, 11.24], [4.959, 3.397, 7.575], [9.114, 3.296, 9.643], [9.429, 7.007, 12.069], [3.728, 3.622, 5.199], [8.817, 10.15, 5.896], [9.662, 0.844, 5.164], [1.021, 2.878, 5.033], [1.15, 9.013, 8.194], [6.864, 4.63, 13.724], [6.38, 6.706, 9.292], [2.187, 6.271, 7.687], [0.11, 6.589, 10.98], [6.461, 3.841, 12.425], [5.723, 0.973, 7.974], [9.42, 9.331, 10.001], [2.547, 10.233, 10.112], [6.803, 7.678, 8.046], [1.872, 5.429, 5.22], [10.202, 9.527, 8.678], [5.679, 7.827, 6.877], [5.29, 2.743, 12.691], [5.149, 3.364, 5.947], [10.038, 2.383, 5.553], [9.385, 9.998, 7.397], [8.171, 4.303, 7.375], [5.798, 0.552, 6.392], [3.963, 1.929, 9.727], [9.48, 3.697, 8.123], [8.848, 3.365, 5.013], [7.779, 2.937, 11.799], [4.233, 8.568, 6.682], [7.763, 9.914, 10.025], [9.69, 6.038, 13.386], [7.244, 10.468, 6.012], [8.555, 5.945, 5.243], [9.135, 7.288, 5.962], [3.789, 0.683, 12.193], [5.192, 2.294, 8.75], [8.223, 7.359, 7.321], [0.26, 7.228, 6.14], [1.817, 6.752, 6.175], [8.934, 8.699, 5.161], [7.818, 2.48, 10.24], [0.95, 1.29, 23.551], [2.615, 8.257, 19.621], [3.544, 3.04, 22.466], [9.856, 8.354, 19.76], [8.793, 6.54, 22.442], [1.144, 3.113, 20.404], [2.428, 4.789, 22.17], [7.895, 0.272, 17.503], [7.673, 4.791, 22.158], [2.59, 1.272, 16.416], [4.915, 3.044, 23.939], [7.357, 10.034, 23.976], [6.209, 1.288, 23.562], [2.266, 4.99, 18.477], [3.545, 6.542, 22.463], [5.962, 8.202, 20.079], [8.791, 10.04, 22.442], [2.102, 3.038, 23.987], [2.39, 8.193, 17.59], [0.725, 0.478, 16.282], [6.109, 2.054, 18.662], [6.21, 4.79, 23.559], [10.16, 3.04, 23.918], [0.954, 4.788, 23.552], [4.22, 7.126, 15.482], [6.211, 10.311, 19.942], [3.922, 2.837, 20.298], [4.955, 1.296, 21.98], [4.955, 8.29, 21.979], [7.358, 6.54, 23.973], [2.1, 6.54, 23.979], [7.674, 8.159, 18.846], [7.674, 8.289, 22.155], [10.202, 1.293, 21.961], [4.738, 8.124, 18.528], [9.779, 1.594, 18.807], [10.202, 8.294, 21.963], [0.623, 7.648, 15.001], [8.12, 3.027, 20.353], [6.211, 8.288, 23.557], [4.331, 8.741, 16.634], [7.358, 3.041, 23.975], [0.954, 8.291, 23.55], [3.611, 6.697, 20.403], [3.543, 10.043, 22.462], [4.914, 10.043, 23.934], [0.988, 7.061, 19.837], [2.099, 10.041, 23.983], [7.953, 4.967, 19.745], [9.057, 6.549, 20.4], [0.856, 1.255, 19.89], [8.872, 10.057, 20.368], [10.161, 6.541, 23.917], [4.914, 6.542, 23.939], [6.398, 6.283, 20.28], [7.784, 1.131, 19.486], [3.593, 9.926, 20.353], [7.993, 8.837, 17.092], [4.549, 4.354, 16.755], [0.822, 4.965, 19.862], [8.791, 3.041, 22.443], [4.485, 1.088, 19.474], [2.426, 1.292, 22.168], [10.202, 4.788, 21.965], [9.764, 4.635, 18.71], [2.429, 8.294, 22.169], [4.952, 4.795, 21.98], [1.003, 9.633, 19.822], [10.158, 10.046, 23.916], [7.673, 1.29, 22.164], [6.906, 4.94, 18.134], [1.042, 9.028, 16.382], [7.056, 8.802, 13.38], [4.369, 0.374, 17.371], [3.337, 8.095, 13.181], [2.856, 9.69, 15.508], [1.698, 3.029, 16.072], [0.308, 3.689, 12.221], [6.213, 1.459, 16.263], [6.524, 5.176, 15.921], [7.771, 3.077, 16.047], [6.279, 9.052, 16.006], [3.94, 1.737, 14.788], [9.89, 3.046, 16.877], [8.146, 0.972, 9.762], [2.528, 5.199, 16.247], [2.37, 1.35, 18.504], [8.486, 7.36, 15.48], [9.984, 8.608, 17.635], [5.894, 0.36, 13.854], [4.615, 4.763, 19.281]]}, "structure_after_r2SCAN": {"cell_angstrom": [10.5, 10.5, 29.0], "elements": "O O O O O Si Si O O O O O O O Si O O Si O O O Si Si Si Si O O Si O O O Si O Si O O O O O O O Si O O O Si O Si O O Si Si O O Si O Si O O Si Si O O O Si O Si O O Si O Si Hf Hf Hf Hf Hf O O O O Hf O O Hf O Hf Hf Hf O O O O Hf O Hf O O O O O O O O O O O O O O O Hf Hf O Hf O Hf O O O Hf O Hf O O O O Hf O Hf O Hf Hf Hf O O O O O O O O O Hf La O Ba O O Ba La La O O O La O La O O O O La", "tags": "1110111100111110000111101000101100000110110110000100000100101100011000012121212121222121221112221112222122112112122122121111221111112122122122111111111111111111111", "positions_angstrom": [[1.908, 1.95, 11.39], [2.462, 7.611, 10.214], [2.081, 4.933, 9.83], [6.349, 4.383, 5.495], [7.063, 9.141, 8.73], [1.764, 6.22, 10.819], [3.114, 1.109, 10.859], [5.711, 7.339, 11.845], [3.03, 7.819, 5.847], [0.044, 4.913, 8.226], [6.51, 2.834, 9.532], [9.36, 8.327, 12.577], [10.861, 5.088, 15.421], [8.12, 6.474, 11.22], [4.984, 1.247, 13.236], [4.617, 9.996, 6.016], [5.6, 1.878, 5.501], [1.66, 4.864, 8.282], [2.139, 3.711, 7.25], [2.286, 5.868, 12.266], [7.03, 9.764, 11.323], [10.243, 6.404, 14.733], [2.529, 8.885, 9.225], [7.954, 4.515, 5.759], [6.519, 6.349, 10.873], [3.749, 8.804, 8.196], [10.024, 2.492, 7.181], [2.183, 3.877, 5.629], [6.079, 4.811, 11.115], [4.959, 3.397, 7.575], [9.161, 3.245, 9.61], [9.525, 6.882, 11.932], [3.728, 3.622, 5.199], [8.817, 10.15, 5.896], [9.662, 0.844, 5.164], [1.021, 2.878, 5.033], [1.15, 9.013, 8.194], [6.914, 4.594, 13.573], [6.4, 6.662, 9.237], [2.187, 6.271, 7.687], [0.175, 6.594, 10.796], [6.529, 3.764, 12.295], [5.723, 0.973, 7.974], [9.394, 9.245, 9.966], [2.566, 10.22, 10.096], [6.803, 7.678, 8.046], [1.872, 5.429, 5.22], [10.202, 9.527, 8.678], [5.679, 7.827, 6.877], [5.352, 2.668, 12.517], [5.149, 3.364, 5.947], [10.038, 2.383, 5.553], [9.385, 9.998, 7.397], [8.171, 4.303, 7.375], [5.798, 0.552, 6.392], [4.011, 1.914, 9.725], [9.48, 3.697, 8.123], [8.848, 3.365, 5.013], [7.818, 2.834, 11.755], [4.233, 8.568, 6.682], [7.772, 9.885, 9.981], [9.892, 5.874, 13.185], [7.244, 10.468, 6.012], [8.555, 5.945, 5.243], [9.135, 7.288, 5.962], [4.048, 0.491, 12.087], [5.227, 2.3, 8.754], [8.223, 7.359, 7.321], [0.26, 7.228, 6.14], [1.817, 6.752, 6.175], [8.934, 8.699, 5.161], [7.898, 2.42, 10.206], [1.406, 0.952, 23.256], [3.037, 7.933, 19.321], [4.0, 2.702, 22.171], [10.294, 8.032, 19.486], [9.248, 6.202, 22.148], [1.569, 2.79, 20.132], [2.884, 4.451, 21.876], [8.268, 0.075, 17.197], [8.129, 4.453, 21.864], [2.92, 1.08, 16.158], [5.371, 2.706, 23.645], [7.813, 9.696, 23.681], [6.665, 0.95, 23.268], [2.718, 4.693, 18.279], [4.001, 6.204, 22.169], [6.335, 7.85, 19.779], [9.246, 9.702, 22.147], [2.557, 2.7, 23.692], [2.757, 7.943, 17.282], [1.041, 0.314, 15.983], [6.528, 1.788, 18.455], [6.665, 4.452, 23.265], [10.615, 2.702, 23.623], [1.41, 4.45, 23.258], [4.506, 6.962, 15.189], [6.642, 9.971, 19.619], [4.322, 2.482, 20.023], [5.41, 0.958, 21.686], [5.411, 7.952, 21.684], [7.814, 6.202, 23.679], [2.556, 6.202, 23.685], [8.064, 7.847, 18.547], [8.13, 7.951, 21.86], [10.657, 0.955, 21.666], [5.144, 7.788, 18.181], [10.202, 1.261, 18.541], [10.658, 7.956, 21.668], [0.922, 7.571, 14.703], [8.587, 2.695, 20.072], [6.667, 7.95, 23.263], [4.704, 8.555, 16.38], [7.813, 2.703, 23.681], [1.409, 7.953, 23.256], [4.119, 6.417, 20.102], [3.998, 9.705, 22.168], [5.369, 9.705, 23.64], [1.432, 6.741, 19.541], [2.555, 9.703, 23.689], [8.405, 4.629, 19.47], [9.517, 6.214, 20.096], [1.262, 0.932, 19.644], [9.314, 9.728, 20.073], [10.616, 6.203, 23.622], [5.37, 6.204, 23.644], [6.85, 5.956, 19.972], [8.215, 0.811, 19.223], [4.056, 9.574, 20.05], [8.379, 8.622, 16.85], [4.984, 4.109, 16.494], [1.231, 4.644, 19.625], [9.247, 2.703, 22.148], [4.933, 0.75, 19.205], [2.882, 0.954, 21.873], [10.658, 4.45, 21.67], [10.211, 4.317, 18.422], [2.885, 7.956, 21.875], [5.408, 4.457, 21.685], [1.453, 9.312, 19.545], [10.614, 9.708, 23.622], [8.129, 0.952, 21.87], [7.343, 4.51, 17.887], [1.388, 8.866, 16.142], [7.181, 8.648, 13.258], [4.783, 0.127, 17.113], [3.432, 8.05, 13.007], [3.194, 9.548, 15.281], [2.021, 2.845, 15.669], [1.024, 3.575, 12.996], [6.582, 1.423, 16.06], [6.935, 5.107, 15.751], [8.243, 2.924, 15.679], [6.662, 8.746, 15.734], [4.241, 1.604, 14.628], [10.273, 2.724, 16.648], [8.219, 0.918, 9.7], [2.971, 5.071, 16.097], [2.724, 1.066, 18.202], [8.868, 7.059, 15.374], [10.368, 8.408, 17.385], [6.223, 0.325, 13.713], [5.068, 4.403, 19.049]]}, "run_times": ["melt and quench of 2 cells with the learned potential PET-MAD, 64 runs (163 atoms): 2,052 to 6,384 s each on 4 vCPUs (AMD EPYC, Intel Xeon).", "r²SCAN relaxation, 128 runs (163 atoms): 150 to 1,364 s each on 16 vCPUs (AMD EPYC, Intel Xeon).", "HSE06 single point, 4 runs (163 atoms): 572 to 714 s each on 16 vCPUs (AMD EPYC)."]}